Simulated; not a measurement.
{"formula": "Cr2Pt9Zn", "space_group": "P4/mmm", "property": "Bader charges", "method": {"name": "r²SCAN, with Bader's analysis of the density", "program": "our DFT code", "known_error": "In our tests on over 100 crystals, our DFT code's and VASP's mean charges of an element differed by 0.01 e in the median, and by about 0.3 e at most, in perchlorates, where our DFT code's match a calculation with all the electrons."}, "notes": ["Sites are numbered by element in the order of the structure's list, and are given only where an element's atoms differ by 0.05 e or more.", "A Bader charge is not an oxidation state: in a salt it's usually smaller, and in an alloy it also counts how the atoms share the space.", "Our own script averages the atoms' charges, and gives any maximum of the density on a bond between two like atoms of a non-metal or metalloid to those atoms.", "Electrons between the atoms, as in an electride, count as an atom's unless the density has a maximum there.", "The values leave out spin–orbit coupling.", "The remaining notes are on the crystal's structure and ground state.", "r²SCAN can give a metal moments that are too large, or that the real one lacks, and can choose the wrong order."], "caution": "The crystal's structure or ground state is in some doubt; see the notes after the results.", "structure": {"cell": {"a": 3.9, "c": 11.67}, "sites": [["Cr", "2g", 0, 0, 0.3331], ["Pt", "1c", 0.5, 0.5, 0], ["Pt", "2e", 0, 0.5, 0.5], ["Pt", "2h", 0.5, 0.5, 0.3331], ["Pt", "4i", 0, 0.5, 0.1672], ["Zn", "1a", 0, 0, 0]], "relaxed_in": "r²SCAN", "starting_structure": "a calculated one from the Alexandria database"}, "values": {"mean_charges_e": {"Cr": 1.19, "Pt": -0.35, "Zn": 0.79}, "charges_of_unlike_sites_e": {"Pt1": -0.28, "Pt2": -0.4, "Pt3": -0.39, "Pt4": -0.33}, "mean_basin_volumes_Å3": {"Cr": 9.4, "Pt": 16.5, "Zn": 9.8}}, "ground_state": {"method": "r²SCAN", "program": "our DFT code", "energy_above_hull_meV_per_atom": 0, "magnetic_order": "antiferromagnetic"}, "notes_on_the_results": {"notes": ["The remaining notes are on the crystal's structure and ground state.", "A non-collinear magnetic order, of which none was calculated, is likely to be lower.", "In its magnetic order, a distortion shifts atoms by up to 0.03 Å, which is averaged out in the structure that is given."]}, "run_times": {"this_property": ["Our DFT code, r²SCAN single point with Bader charges (48 atoms, 192 k-points, spin-polarised): 17 min on 16 vCPUs (AMD EPYC)."]}}